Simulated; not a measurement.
{"material": "amorphous SiO₂/largely crystalline HfO₂ with an oxide layer of 75% Ce and 25% Sc", "family": "dipole layers between amorphous silica and largely crystalline hafnia", "design": {"dopant": "Ce", "codopant": "Sc", "share": 25}, "added_cations_1e14_per_cm2": {"Ce": 5.44, "Sc": 1.81}, "method": "Learned potentials made this structure. NEP89 quenched the two films, and PET-MAD relaxed them, and then, with every mass set to 25 u, melted the middle of the stack at 5000 K, held it at 3200 K for 4.5 ps, cooled it to 1400 K in 9 ps and then to 100 K, and relaxed it. r²SCAN at 500 eV (PAW, Γ point, dipole correction) then relaxed it for up to 12 steps, towards 0.12 eV/Å. Atoms tagged 0 stayed where the potentials put them, and those tagged 2 moved as one body. The undoped stacks' and crystalline oxides' values were calculated beforehand in the DFT code, with the same PAW files. A threshold shift is the vacuum step of a blank, which is the same stack with a layer of HfO₂, less this stack's.", "check_against_measurements": "This method missed its check: for six elements, differences between mean shifts were 0.32 V off, where 0.25 was allowed and predicting no change gives 0.44. That supports a large change's direction, and not its size. The other quantities are unchecked. No measured shift was compared for Ce. Measured with Sc alone, in other stacks: −0.05 V for a whole film of its oxide, with fixed charge taken out (Adachi et al., ECS Transactions 11(4), 157, 2007).", "limits": "There is no silicon channel, gate metal or fixed charge, and the layer was put at the interface by hand. The potentials have no explicit long-range electrostatics. PET-MAD's energies favour large dipoles more than r²SCAN's do, so it probably exaggerates differences between layers. The slab's free faces can set its gap. The melt's height is fixed by an assumed volume for each oxide, which the added thickness mostly repeats.", "note": "This is one small glass. Its step scatters from glass to glass by 0.6 to 1.2 V, depending on the layer, so only the mean of many is a prediction. A state's shares are as the DFT code divides it among the atoms, and another division would give other shares.", "zero_of_the_shifts": "The blank only adds HfO₂ to HfO₂, which should shift nothing, yet its vacuum step lies 0.26 ± 0.05 V from that of the stack with no layer, for an unknown cause. So the zero of these shifts is unsure by about that much, and those from the blank were mostly more negative than the measured ones.", "threshold_shift_of_all_cells_V": {"mean": -0.376, "standard_error": 0.057, "cells": 125, "mean_from_the_stack_with_no_layer": -0.111}, "r2SCAN": {"vacuum_step_hafnia_less_silica_eV": -1.611, "slab_gap_eV": 1.535, "highest_filled_state_shares": {"O": 0.94, "Si": 0.03, "Hf": 0.0, "Ce": 0.03, "Sc": 0.0}, "lowest_empty_state_shares": {"O": 0.04, "Si": 0.0, "Hf": 0.0, "Ce": 0.96, "Sc": 0.0}, "threshold_shift_V": 0.509, "largest_force_left_eV_per_angstrom": 0.079, "dopants": {"Ce": {"effective_coordination_number": 5.01, "oxygen_bond_angstrom": 2.234, "share_of_its_oxygens_on_Si": 0.35, "share_of_its_oxygens_on_Hf": 0.39}, "Sc": {"effective_coordination_number": 5.01, "oxygen_bond_angstrom": 2.083, "share_of_its_oxygens_on_Si": 0.5, "share_of_its_oxygens_on_Hf": 0.25}}, "Si_O_Si_bridges": 42, "oxygens_on_one_Si": 12, "O_O_bonds": 0}, "structure_from_the_learned_potentials": {"cell_angstrom": [10.5, 10.5, 29.0], "elements": "O Si O Si O O Si Si O Si O Si O O O O Si O O O O Si Si O O O Si O O O O O Si O O O O Si O O O O Si O O Si Si Si O O O Si O O Si O O O O O O Si Si O O O O O Si Si Si Si O O O O O Hf O Hf O Hf O O O O Hf O O O Hf O O O Hf Hf O O O O O Hf O O O Hf O O O O O Hf Hf Hf Hf Hf Hf O O Hf O O O O Hf Hf O Hf O O Hf O Hf O O O O Hf Hf Hf O O O O Ce Ce O O Ce Sc O O Ce Ce Sc O O O O O Ce O O O O O O", "tags": "11000111100000111010100001100110101010001001010000001100100111111111110012121112111122121221121111122122122212211212212221221212222211112212121111111111111111111111111", "positions_angstrom": [[0.052, 0.965, 12.08], [6.515, 3.646, 10.836], [5.775, 4.204, 5.423], [0.482, 7.724, 6.066], [7.397, 4.171, 7.433], [1.499, 4.586, 11.531], [5.601, 9.407, 10.795], [3.849, 0.505, 16.354], [3.021, 3.577, 9.726], [7.151, 4.893, 5.986], [1.87, 5.605, 8.301], [2.647, 4.184, 8.312], [4.549, 8.046, 6.324], [10.038, 4.964, 7.297], [7.181, 2.87, 9.533], [7.032, 3.967, 12.326], [6.302, 6.681, 9.729], [0.224, 9.252, 5.522], [7.683, 7.54, 9.442], [6.677, 8.81, 7.437], [4.208, 9.808, 10.133], [1.114, 0.074, 5.974], [10.056, 5.0, 5.666], [2.691, 8.866, 8.227], [0.391, 0.531, 7.342], [6.191, 5.175, 10.283], [2.714, 3.523, 11.291], [0.072, 7.45, 7.641], [1.223, 1.496, 5.193], [10.249, 5.679, 9.849], [7.163, 0.151, 18.269], [8.544, 4.627, 5.162], [2.811, 9.001, 9.871], [0.797, 4.043, 5.186], [2.369, 2.002, 11.625], [3.434, 2.932, 5.477], [6.781, 9.998, 9.826], [5.918, 7.465, 6.955], [4.088, 4.281, 7.576], [10.306, 6.548, 5.184], [5.895, 10.232, 12.155], [8.363, 1.619, 7.527], [0.286, 5.98, 8.322], [9.899, 5.446, 12.63], [2.669, 10.062, 6.028], [6.43, 1.292, 12.259], [9.507, 0.617, 8.15], [7.537, 9.067, 8.782], [5.611, 6.534, 8.247], [2.092, 7.518, 6.014], [8.942, 9.605, 8.254], [4.738, 3.371, 6.38], [8.043, 1.268, 11.857], [9.716, 1.144, 9.661], [7.131, 2.637, 7.917], [1.788, 3.089, 7.439], [9.713, 3.32, 11.058], [5.706, 2.26, 7.15], [6.842, 6.506, 6.018], [5.109, 7.273, 16.138], [6.765, 8.512, 14.614], [9.445, 1.724, 11.14], [5.209, 8.504, 15.074], [5.623, 7.742, 10.847], [9.433, 7.392, 14.822], [2.816, 7.607, 10.672], [8.643, 9.208, 16.469], [1.73, 10.054, 10.546], [1.629, 0.572, 11.809], [10.386, 4.801, 11.249], [1.808, 2.898, 5.802], [3.081, 8.616, 6.662], [1.98, 2.684, 20.088], [1.956, 9.028, 23.834], [5.441, 2.752, 19.936], [5.456, 9.026, 23.83], [5.207, 5.841, 13.631], [10.459, 6.862, 19.777], [1.743, 7.938, 19.647], [3.707, 2.628, 23.396], [8.478, 1.361, 15.615], [3.72, 1.661, 19.717], [5.577, 2.289, 11.255], [5.43, 7.983, 19.946], [3.709, 4.098, 22.005], [7.208, 4.096, 22.014], [5.555, 4.204, 18.327], [1.965, 6.585, 23.779], [5.006, 4.443, 16.24], [0.206, 4.1, 22.018], [7.206, 2.624, 23.401], [4.234, 0.664, 17.936], [5.416, 0.184, 20.141], [8.956, 6.584, 23.786], [3.616, 7.042, 19.718], [0.481, 1.318, 19.684], [0.249, 10.35, 18.209], [3.973, 8.396, 14.02], [0.237, 2.844, 18.297], [1.96, 3.776, 23.826], [7.21, 1.371, 21.815], [1.954, 4.129, 18.546], [3.714, 6.626, 21.82], [0.198, 1.374, 21.82], [8.963, 5.032, 15.823], [5.459, 5.215, 22.302], [0.204, 9.346, 22.021], [7.209, 6.624, 21.824], [1.497, 7.356, 13.284], [3.705, 9.346, 22.014], [8.954, 3.775, 23.834], [7.162, 6.725, 19.682], [3.501, 5.881, 16.165], [3.708, 7.877, 23.407], [1.618, 8.801, 17.737], [0.206, 7.879, 23.414], [8.956, 5.216, 22.31], [8.885, 8.164, 20.054], [5.457, 1.332, 23.766], [7.206, 7.876, 23.41], [3.705, 1.371, 21.815], [7.306, 2.974, 18.228], [7.208, 9.343, 22.016], [5.458, 6.582, 23.78], [8.877, 9.459, 18.462], [0.205, 2.628, 23.404], [1.742, 5.46, 20.073], [5.457, 10.46, 22.297], [0.208, 6.627, 21.829], [8.954, 9.027, 23.838], [1.955, 10.463, 22.303], [5.454, 3.774, 23.827], [5.478, 9.405, 18.471], [0.25, 10.145, 14.801], [3.631, 8.548, 18.246], [8.939, 5.538, 20.131], [1.954, 1.336, 23.771], [8.954, 10.463, 22.304], [7.069, 1.574, 19.654], [1.959, 5.216, 22.304], [6.205, 1.755, 13.781], [8.952, 1.333, 23.777], [3.652, 3.154, 18.257], [5.544, 5.412, 20.129], [8.695, 10.035, 14.612], [0.35, 5.754, 14.561], [10.299, 7.717, 17.938], [6.989, 5.657, 17.958], [5.403, 3.825, 13.907], [1.564, 1.312, 14.875], [2.37, 10.264, 16.285], [2.101, 0.198, 20.132], [3.406, 6.523, 12.548], [9.243, 3.011, 16.567], [1.928, 8.864, 14.448], [3.889, 4.183, 12.162], [1.629, 5.036, 16.809], [7.155, 8.154, 18.135], [3.738, 5.7, 18.259], [3.555, 1.748, 15.395], [7.819, 6.961, 16.143], [0.399, 2.856, 15.178], [2.017, 7.618, 16.124], [2.201, 0.068, 13.228], [8.993, 0.595, 20.044], [5.028, 9.884, 16.023], [2.693, 5.344, 14.397]]}, "structure_after_r2SCAN": {"cell_angstrom": [10.5, 10.5, 29.0], "elements": "O Si O Si O O Si Si O Si O Si O O O O Si O O O O Si Si O O O Si O O O O O Si O O O O Si O O O O Si O O Si Si Si O O O Si O O Si O O O O O O Si Si O O O O O Si Si Si Si O O O O O Hf O Hf O Hf O O O O Hf O O O Hf O O O Hf Hf O O O O O Hf O O O Hf O O O O O Hf Hf Hf Hf Hf Hf O O Hf O O O O Hf Hf O Hf O O Hf O Hf O O O O Hf Hf Hf O O O O Ce Ce O O Ce Sc O O Ce Ce Sc O O O O O Ce O O O O O O", "tags": "11000111100000111010100001100110101010001001010000001100100111111111110012121112111122121221121111122122122212211212212221221212222211112212121111111111111111111111111", "positions_angstrom": [[-0.04, 0.911, 12.075], [6.476, 3.66, 10.815], [5.775, 4.204, 5.423], [0.482, 7.724, 6.066], [7.397, 4.171, 7.433], [1.441, 4.65, 11.517], [5.557, 9.442, 10.765], [3.909, 0.687, 16.073], [3.035, 3.63, 9.737], [7.151, 4.893, 5.986], [1.87, 5.605, 8.301], [2.647, 4.184, 8.312], [4.549, 8.046, 6.324], [10.038, 4.964, 7.297], [7.18, 2.891, 9.532], [7.013, 3.955, 12.299], [6.28, 6.697, 9.73], [0.224, 9.252, 5.522], [7.67, 7.547, 9.464], [6.677, 8.81, 7.437], [4.152, 9.858, 10.142], [1.114, 0.074, 5.974], [10.056, 5.0, 5.666], [2.691, 8.866, 8.227], [0.391, 0.531, 7.342], [6.124, 5.196, 10.297], [2.63, 3.565, 11.273], [0.072, 7.45, 7.641], [1.223, 1.496, 5.193], [10.204, 5.684, 9.822], [7.179, 0.3, 17.986], [8.544, 4.627, 5.162], [2.772, 9.039, 9.839], [0.797, 4.043, 5.186], [2.155, 2.07, 11.516], [3.434, 2.932, 5.477], [6.747, 10.006, 9.797], [5.918, 7.465, 6.955], [4.088, 4.281, 7.576], [10.306, 6.548, 5.184], [5.852, 10.265, 12.122], [8.363, 1.619, 7.527], [0.286, 5.98, 8.322], [9.788, 5.501, 12.556], [2.669, 10.062, 6.028], [6.369, 1.327, 12.229], [9.507, 0.617, 8.15], [7.537, 9.067, 8.782], [5.611, 6.534, 8.247], [2.092, 7.518, 6.014], [8.942, 9.605, 8.254], [4.738, 3.371, 6.38], [7.989, 1.279, 11.825], [9.711, 1.154, 9.657], [7.131, 2.637, 7.917], [1.788, 3.089, 7.439], [9.698, 3.32, 11.057], [5.706, 2.26, 7.15], [6.842, 6.506, 6.018], [5.119, 7.459, 15.936], [6.762, 8.592, 14.322], [9.395, 1.734, 11.121], [5.218, 8.638, 14.81], [5.57, 7.774, 10.814], [9.42, 7.521, 14.63], [2.766, 7.63, 10.6], [8.583, 9.342, 16.19], [1.643, 10.075, 10.454], [1.542, 0.591, 11.707], [10.325, 4.825, 11.22], [1.808, 2.898, 5.802], [3.081, 8.616, 6.662], [1.985, 2.844, 19.836], [1.958, 9.2, 23.551], [5.448, 2.906, 19.659], [5.458, 9.198, 23.546], [5.203, 5.91, 13.534], [10.474, 7.029, 19.498], [1.748, 8.12, 19.409], [3.709, 2.8, 23.113], [8.536, 1.478, 15.328], [3.725, 1.816, 19.427], [5.524, 2.312, 11.215], [5.451, 8.143, 19.684], [3.711, 4.27, 21.722], [7.21, 4.269, 21.731], [5.565, 4.356, 18.103], [1.967, 6.757, 23.495], [5.03, 4.605, 16.035], [0.208, 4.273, 21.734], [7.208, 2.796, 23.117], [4.335, 0.857, 17.638], [5.424, 0.343, 19.86], [8.958, 6.756, 23.502], [3.624, 7.226, 19.466], [0.476, 1.493, 19.412], [0.232, 10.561, 17.912], [3.973, 8.471, 13.782], [0.219, 3.021, 18.059], [1.962, 3.948, 23.542], [7.212, 1.544, 21.531], [1.944, 4.282, 18.315], [3.716, 6.798, 21.536], [0.201, 1.547, 21.536], [8.95, 5.158, 15.626], [5.461, 5.387, 22.019], [0.206, 9.518, 21.737], [7.211, 6.796, 21.54], [1.488, 7.423, 13.164], [3.707, 9.518, 21.73], [8.956, 3.947, 23.55], [7.177, 6.884, 19.411], [3.496, 6.089, 15.985], [3.71, 8.049, 23.123], [1.637, 9.026, 17.54], [0.208, 8.052, 23.13], [8.958, 5.388, 22.026], [8.904, 8.329, 19.785], [5.46, 1.504, 23.483], [7.208, 8.048, 23.127], [3.707, 1.543, 21.531], [7.316, 3.108, 17.942], [7.21, 9.516, 21.732], [5.46, 6.754, 23.496], [8.889, 9.608, 18.18], [0.207, 2.8, 23.121], [1.756, 5.636, 19.818], [5.459, 10.632, 22.014], [0.21, 6.799, 21.545], [8.956, 9.199, 23.555], [1.957, 10.635, 22.019], [5.456, 3.946, 23.543], [5.506, 9.546, 18.202], [0.306, 10.237, 14.676], [3.647, 8.742, 18.021], [8.958, 5.7, 19.845], [1.956, 1.508, 23.487], [8.957, 10.636, 22.02], [7.071, 1.708, 19.376], [1.961, 5.389, 22.02], [6.168, 1.765, 13.753], [8.954, 1.505, 23.494], [3.636, 3.313, 17.984], [5.554, 5.575, 19.864], [8.736, 10.133, 14.337], [0.368, 5.859, 14.426], [10.331, 7.937, 17.68], [6.994, 5.798, 17.701], [5.32, 3.838, 13.868], [1.559, 1.428, 14.676], [2.425, 10.462, 16.074], [2.112, 0.356, 19.796], [3.433, 6.563, 12.419], [9.221, 3.134, 16.326], [1.937, 8.959, 14.27], [3.807, 4.148, 12.178], [1.572, 5.249, 16.62], [7.176, 8.293, 17.876], [3.745, 5.855, 18.03], [3.582, 1.93, 15.112], [7.753, 7.071, 15.849], [0.427, 3.003, 14.986], [2.093, 7.788, 15.961], [2.242, 0.132, 13.073], [8.993, 0.754, 19.766], [5.046, 10.045, 15.698], [2.685, 5.442, 14.278]]}, "run_times": ["melt and quench of 2 cells with the learned potential PET-MAD, 64 runs (167 atoms): 2,553 to 7,236 s each on 4 vCPUs (AMD EPYC, Intel Xeon).", "r²SCAN relaxation, 128 runs (167 atoms): 514 to 8,829 s each on 16 vCPUs (AMD EPYC, Intel Xeon).", "HSE06 single point, 4 runs (167 atoms): 463 to 1,348 s each on 16 vCPUs (AMD EPYC, Intel Xeon)."]}